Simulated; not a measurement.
{"series": "Reduction of V(III) with n × chloride, at a net charge of +3 − n, to V(II), with no proton", "what_changes": "the number of ligands, n", "about": "These values are gathered from the members' own records, and the series may have further members that aren't given here. A pair of members is compared in the methods that have both. The methods disagree on it if two put it in opposite orders, each by more than any stated margin, and it's otherwise too close to tell if one is within that margin. Signs are counted likewise. A percentage is null where the mean size is within the margin. Agreement between methods doesn't show that they're right.", "quantities": [{"quantity": "standard potential against the hydrogen electrode, in V, with 12 outer waters", "methods_and_checks": ["Single points in def2-TZVPD and SMD water, with any CCSD(T) in a local approximation (DLPNO) and near its basis limit, on B3LYP-D4's structures and vibrations of the lowest forms that a learned potential proposed, at 25 °C. Any CCSD(T) has ωB97M-V's outer waters. All methods share their arrangements, which scatter by about 6 kJ/mol a solute, so small differences between members may be chance. Against 76 potentials that were measured, or follow from measured constants, ωB97M-V's values with 12 outer waters were 0.20 V off on average (34% of their mean size), with a mean error of +0.12. The other methods' average misses were: PBE0-D3(BJ) 0.19, r²SCAN-D4 0.31, CCSD(T) 0.08 (on 12). Between like-charged cases that differ only in the ion or the ligand, the 104 changes were off by 35% of their measured mean size, and 96% of the 83 of 0.2 V or more had the right sign. Within one oxidation state, the 46 changes were off by 14% of their measured mean size, and 100% of the 35 of 0.2 V or more had the right sign. The check of ωB97M-V, whose marks were 0.3 V, 50% and 85%, was passed."], "members": [{"member": "n = 1", "note": "[VCl(H₂O)₅]²⁺ + e⁻ ⇌ [VCl(H₂O)₅]⁺.", "ωB97M-V": -0.07, "PBE0-D3(BJ)": -0.11, "r²SCAN-D4": -0.34}, {"member": "n = 2", "note": "[VCl₂(H₂O)₄]⁺ + e⁻ ⇌ [VCl₂(H₂O)₄].", "ωB97M-V": -0.12, "PBE0-D3(BJ)": -0.08, "r²SCAN-D4": -0.39}], "agreement": {"margin": 0.05, "all methods": {"on_each_member's_sign": {"agree": 2, "disagree": 0}, "on_each_pair's_order": {"agree": 0, "disagree": 0, "too_close_to_tell": 1}}, "PBE0-D3(BJ) against ωB97M-V": {"on_each_member's_sign": {"agree": 2, "disagree": 0}, "on_each_pair's_order": {"agree": 0, "disagree": 0, "too_close_to_tell": 1}, "mean_difference": 0.0, "mean_absolute_difference_as_percent_of_the_mean_size": 42.1, "mean_absolute_difference_in_changes_between_members_as_percent_of_their_mean_size": null}, "r²SCAN-D4 against ωB97M-V": {"on_each_member's_sign": {"agree": 2, "disagree": 0}, "on_each_pair's_order": {"agree": 0, "disagree": 0, "too_close_to_tell": 1}, "mean_difference": -0.27, "mean_absolute_difference_as_percent_of_the_mean_size": 284.2, "mean_absolute_difference_in_changes_between_members_as_percent_of_their_mean_size": null}}}, {"quantity": "standard potential against the hydrogen electrode, in V, with no outer waters", "methods_and_checks": ["Single points in def2-TZVPD and SMD water, with any CCSD(T) in a local approximation (DLPNO) and near its basis limit, on B3LYP-D4's structures and vibrations of the lowest forms that a learned potential proposed, at 25 °C. Each species' form was chosen by ωB97M-V, allowing for outer waters, and so needn't be its lowest without them, or in another method. Against 76 potentials that were measured, or follow from measured constants, ωB97M-V's values with no outer waters were 0.47 V off on average (83% of their mean size), with a mean error of +0.43. The other methods' average misses were: PBE0-D3(BJ) 0.36, r²SCAN-D4 0.27, LC-ωPBE-D3(BJ) 0.44, CCSD(T) 0.29 (on 12). Between like-charged cases that differ only in the ion or the ligand, the 104 changes were off by 29% of their measured mean size, and 99% of the 83 of 0.2 V or more had the right sign. Within one oxidation state, the 46 changes were off by 18% of their measured mean size, and 100% of the 35 of 0.2 V or more had the right sign. The check of ωB97M-V, whose marks were 0.3 V, 50% and 85%, was missed."], "members": [{"member": "n = 1", "note": "[VCl(H₂O)₅]²⁺ + e⁻ ⇌ [VCl(H₂O)₅]⁺.", "ωB97M-V": 0.49, "PBE0-D3(BJ)": 0.28, "r²SCAN-D4": 0.07, "LC-ωPBE-D3(BJ)": 0.4}, {"member": "n = 2", "note": "[VCl₂(H₂O)₄]⁺ + e⁻ ⇌ [VCl₂(H₂O)₄].", "ωB97M-V": 0.33, "PBE0-D3(BJ)": 0.08, "r²SCAN-D4": -0.11, "LC-ωPBE-D3(BJ)": 0.23}], "agreement": {"margin": 0.05, "all methods": {"on_each_member's_sign": {"agree": 1, "disagree": 1}, "on_each_pair's_order": {"agree": 1, "disagree": 0}}, "PBE0-D3(BJ) against ωB97M-V": {"on_each_member's_sign": {"agree": 2, "disagree": 0}, "on_each_pair's_order": {"agree": 1, "disagree": 0}, "mean_difference": -0.23, "mean_absolute_difference_as_percent_of_the_mean_size": 56.1, "mean_absolute_difference_in_changes_between_members_as_percent_of_their_mean_size": 25.0}, "r²SCAN-D4 against ωB97M-V": {"on_each_member's_sign": {"agree": 1, "disagree": 1}, "on_each_pair's_order": {"agree": 1, "disagree": 0}, "mean_difference": -0.43, "mean_absolute_difference_as_percent_of_the_mean_size": 104.9, "mean_absolute_difference_in_changes_between_members_as_percent_of_their_mean_size": 12.5}, "LC-ωPBE-D3(BJ) against ωB97M-V": {"on_each_member's_sign": {"agree": 2, "disagree": 0}, "on_each_pair's_order": {"agree": 1, "disagree": 0}, "mean_difference": -0.095, "mean_absolute_difference_as_percent_of_the_mean_size": 23.2, "mean_absolute_difference_in_changes_between_members_as_percent_of_their_mean_size": 6.3}}}]}